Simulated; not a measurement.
{"formula": "Ba2Sr3Si7", "space_group": "P-62m", "property": "orbital make-up of the electronic states", "method": {"name": "r²SCAN, with Löwdin's projections of the states", "program": "our DFT code", "known_error": "In our tests on 61 crystals, our DFT code and VASP agreed within 0.05 eV on a centre and 1 point on a share nine times in ten, but another choice of orbitals often changes a share by 10 to 60% of itself, and typically moves a centre by 0.1 eV, or by 0.3 for an early metal's d and 0.7 for a metal's p."}, "notes": ["Our DFT code projects the states on free atoms' orbitals, made orthogonal by Löwdin's method, and our own script averages over energy, so counts and shares are approximate.", "A shell's centre is the mean energy of the middle 80% of its filled states, over all its element's atoms, and its marks are the means around their 10% and 90% points. Its count includes its share of the bonds, so a formally empty shell has one too.", "Energies are from the Fermi level, and states are counted down to −17 eV. A shell may have gaps between its marks, so its centre is a mean and needn't be a level. Weight in a distant band can pull a mark far out, and the centre too.", "Densities of states are of both spins, and are converged to about 5%, except beside narrow peaks and in dips. Those at the Fermi level are averaged over about 0.1 eV, so beside a steep edge they take in its tail.", "The rest of the states lies in shells that aren't named, such as most elements' outer s, or in no orbital, as between the atoms. Most metals' empty p shells aren't projected on, so their neighbours' counts and shares take in part of that weight.", "The empty d shells of Ba and Sr are projected on for the shares, and not for the counts.", "The d shells of Ba and Sr are wide enough to take in part of the neighbours' states, so their weight at the Fermi level can be too high.", "These states are calculated without spin–orbit coupling, which would split Ba 5p."], "values": {"filled_shells": {"Ba 5p": {"electrons_per_atom": 6.0, "centre_eV": -13.82, "lower_mark_eV": -14.0, "upper_mark_eV": -13.4}, "Si 3p": {"electrons_per_atom": 3.4, "centre_eV": -2.81, "lower_mark_eV": -7.2, "upper_mark_eV": -0.7}}, "states_at_the_fermi_level_per_eV_per_atom": 0.23, "mean_states_per_eV_per_atom_in_ranges_from_the_fermi_level": {"−1.5 to 0 eV": 0.41, "−0.3 to 0 eV": 0.34, "0 to 0.3 eV": 0.28, "0 to 1.5 eV": 0.38}, "shares_at_the_fermi_level_percent": {"Si 3p": 34, "Sr 4d": 27, "Ba 5d": 19, "the rest": 21}, "states_at_the_fermi_level_per_eV_per_atom_of_its_element": {"Ba 5d": 0.26, "Sr 4d": 0.25, "Si 3p": 0.14}}, "structure": {"cell": {"a": 9.428, "c": 4.145}, "sites": [["Ba", "2c", "1/3", "2/3", 0], ["Sr", "3g", 0.259, 0, 0.5], ["Si", "1a", 0, 0, 0], ["Si", "3f", 0.7422, 0, 0], ["Si", "3g", 0.6012, 0, 0.5]], "relaxed_in": "r²SCAN", "starting_structure": "a calculated one from the Open Quantum Materials Database"}, "ground_state": {"method": "r²SCAN", "program": "our DFT code", "energy_above_hull_meV_per_atom": 4, "magnetic_order": "none"}, "notes_on_the_results": {"notes": ["Within 1.5 eV of the Fermi level the density of states, per eV and atom and averaged over about 0.1 eV, is highest (0.71) at −0.55 eV. It stays above half of that from −0.78 to −0.18 eV. Within 1.5 eV of the Fermi level it is lowest (0.23) at +0.75 eV."]}, "run_times": {"this_property": ["Our DFT code, r²SCAN single point with density of states, 2 runs (12 atoms, 225 k-points, 1,024-point k-mesh for the density of states): 23 to 25 s each on 16 vCPUs.", "Of these, the runs added for the analysis of the shells (methods run: r²SCAN) used 6.1 vCPU-minutes.", "Of these, the runs added for the analysis of the Fermi level (methods run: r²SCAN) used 6.7 vCPU-minutes.", "A calculation may also rest on runs that weren't added for it."]}}